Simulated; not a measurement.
{"material": "amorphous SiO₂/largely crystalline HfO₂ with an oxide layer of 75% Gd and 25% Li", "family": "dipole layers between amorphous silica and largely crystalline hafnia", "design": {"dopant": "Gd", "codopant": "Li", "share": 25}, "added_cations_1e14_per_cm2": {"Gd": 5.44, "Li": 1.81}, "method": "Learned potentials made this structure. NEP89 quenched the two films, and PET-MAD relaxed them, and then, with every mass set to 25 u, melted the middle of the stack at 5000 K, held it at 3200 K for 4.5 ps, cooled it to 1400 K in 9 ps and then to 100 K, and relaxed it. r²SCAN in VASP at 420 eV (PAW, Γ point, dipole correction) then relaxed it for up to 12 steps, towards 0.12 eV/Å. Atoms tagged 0 stayed where the potentials put them, and those tagged 2 moved as one body. A threshold shift is the vacuum step of a blank, which is the same stack with a layer of HfO₂, less this stack's. The learned potential is poor for open 4f shells, so it melted Y in place of Gd, and only the DFT relaxation tells the two apart. There Gd is trivalent, with its 4f electrons held in the core, so their levels are left out of the gap. Our DFT code has no PAW file of Eu, Gd or Yb with 4f in the core, so VASP calculated these cells. The undoped ones are our DFT code's.", "check_against_measurements": "This method missed its check: for six elements, differences between mean shifts were 0.32 V off, where 0.25 was allowed and predicting no change gives 0.44. That supports a large change's direction, and not its size. The other quantities are unchecked. Measured with Gd alone, in other stacks: about −0.35 V from a cap of unknown dose, though +0.11 V without the gate's silicon overlayer (Caraveo-Frescas et al., Applied Physics Letters, 2012). No measured shift was compared for Li.", "limits": "There is no silicon channel, gate metal or fixed charge, and the layer was put at the interface by hand. The potentials have no explicit long-range electrostatics. PET-MAD's energies favour large dipoles more than r²SCAN's do, so it probably exaggerates differences between layers. The slab's free faces can set its gap. The melt's height is fixed by an assumed volume for each oxide, which the added thickness mostly repeats.", "note": "This is one small glass. Its step scatters from glass to glass by 0.6 to 1.2 V, depending on the layer, so only the mean of many is a prediction. A state's shares are of its weight inside VASP's PAW spheres, and another division would give other shares.", "zero_of_the_shifts": "The blank only adds HfO₂ to HfO₂, which should shift nothing, yet its vacuum step lies 0.26 ± 0.05 V from that of the stack with no layer, for an unknown cause. So the zero of these shifts is unsure by about that much, and those from the blank were mostly more negative than the measured ones.", "threshold_shift_of_all_cells_V": {"mean": -0.629, "standard_error": 0.085, "cells": 126, "mean_from_the_stack_with_no_layer": -0.366}, "r2SCAN": {"vacuum_step_hafnia_less_silica_eV": -2.753, "slab_gap_eV": 3.425, "highest_filled_state_shares": {"O": 0.95, "Si": 0.01, "Hf": 0.0, "Gd": 0.04, "Li": 0.0}, "lowest_empty_state_shares": {"O": 0.14, "Si": 0.0, "Hf": 0.86, "Gd": 0.0, "Li": 0.0}, "threshold_shift_V": 0.754, "largest_force_left_eV_per_angstrom": 0.097, "dopants": {"Gd": {"effective_coordination_number": 5.2, "oxygen_bond_angstrom": 2.294, "share_of_its_oxygens_on_Si": 0.56, "share_of_its_oxygens_on_Hf": 0.48}, "Li": {"effective_coordination_number": 2.46, "oxygen_bond_angstrom": 1.922, "share_of_its_oxygens_on_Si": 0.6, "share_of_its_oxygens_on_Hf": 0.4}}, "Si_O_Si_bridges": 41, "oxygens_on_one_Si": 14, "O_O_bonds": 0}, "HSE06_on_that_structure": {"slab_gap_eV": 4.675}, "structure_from_the_learned_potentials": {"cell_angstrom": [10.5, 10.5, 29.0], "elements": "O O O O Si O O Si O O O Si O O Si O O Si O O O O O O O O O O Si O Si O Si O O Si O Si O O O O Si O Si O O Si O O Si Si Si O O Si O O O O O Si Si O Si Si O Si Si Si O O O O O O O O O O O Hf Hf O Hf Hf O O O O O O O O O O O O O Hf O Hf O Hf O O O Hf O O O O Hf O O O O O Hf O Hf O Hf Hf Hf Hf Hf Hf Hf Hf O O O Hf Hf O O Hf O O O Hf O Hf Gd O O O Gd Gd O Gd O O Gd Li Gd O O Li O O", "tags": "101111010100111100110011010010011000100010010101010101110000000101001001112111112221212111222121222222121211122211112212112111112122122222221112111111111111111111", "positions_angstrom": [[1.534, 1.077, 12.858], [8.316, 8.392, 5.571], [3.722, 2.294, 14.437], [10.304, 10.051, 11.472], [0.47, 1.007, 11.692], [8.124, 3.915, 12.482], [6.318, 6.711, 5.392], [5.272, 2.023, 14.384], [1.421, 1.264, 5.646], [6.026, 0.234, 10.676], [6.534, 1.057, 6.071], [5.37, 5.598, 6.084], [1.382, 9.634, 9.316], [4.211, 4.964, 9.653], [8.906, 9.261, 11.526], [9.701, 1.983, 12.112], [9.181, 1.003, 5.713], [1.27, 0.757, 8.943], [7.884, 10.225, 12.391], [5.812, 1.102, 13.142], [0.269, 9.429, 5.847], [5.67, 9.144, 5.879], [6.599, 5.83, 13.448], [3.311, 7.558, 9.034], [2.613, 5.385, 7.687], [5.703, 3.968, 11.507], [7.86, 4.992, 8.249], [8.038, 2.604, 7.429], [4.303, 3.656, 10.674], [3.978, 0.631, 5.847], [2.709, 4.539, 6.303], [9.541, 6.103, 10.226], [2.61, 8.752, 9.94], [3.137, 3.019, 6.6], [5.168, 0.045, 8.145], [8.206, 8.943, 8.471], [1.044, 1.6, 10.274], [0.126, 0.5, 6.23], [1.202, 4.577, 5.711], [2.591, 0.856, 8.017], [0.231, 4.413, 12.25], [9.595, 8.329, 7.893], [6.825, 8.054, 6.154], [3.091, 3.65, 11.697], [2.78, 1.459, 6.516], [4.461, 2.167, 9.876], [8.992, 4.563, 5.909], [6.596, 4.356, 12.779], [10.44, 6.802, 5.919], [5.686, 8.898, 12.766], [10.389, 5.257, 6.392], [2.465, 6.059, 15.024], [3.793, 6.082, 8.528], [9.112, 7.937, 12.448], [9.281, 3.587, 10.043], [6.203, 10.318, 12.23], [3.939, 5.173, 5.415], [8.042, 10.459, 7.906], [7.034, 8.044, 7.783], [0.086, 0.824, 7.842], [4.993, 6.322, 7.485], [9.786, 8.22, 6.277], [7.77, 4.099, 6.899], [8.266, 8.947, 10.081], [9.235, 4.966, 9.118], [4.777, 0.546, 9.672], [6.305, 4.276, 6.241], [5.329, 0.082, 6.522], [9.481, 3.577, 11.656], [7.97, 1.132, 6.794], [10.423, 5.112, 8.026], [3.687, 9.964, 10.244], [4.847, 5.378, 17.685], [9.884, 3.509, 19.847], [5.652, 7.099, 23.553], [9.75, 7.19, 19.886], [4.408, 3.714, 20.037], [6.91, 3.469, 19.259], [2.777, 8.43, 18.506], [5.072, 9.538, 17.376], [8.415, 1.848, 21.791], [1.695, 8.845, 23.18], [4.281, 0.096, 22.08], [6.798, 1.092, 18.506], [9.529, 3.598, 22.08], [5.83, 5.182, 19.473], [5.693, 5.342, 21.597], [10.399, 2.691, 14.922], [1.73, 6.683, 19.771], [7.607, 9.024, 18.057], [8.094, 7.094, 23.606], [2.842, 0.095, 23.604], [3.166, 5.346, 21.792], [7.539, 9.727, 15.047], [0.402, 7.098, 23.552], [9.936, 5.747, 17.564], [5.652, 3.595, 23.555], [0.445, 8.844, 21.595], [2.843, 3.595, 23.608], [1.694, 5.345, 23.18], [8.094, 0.095, 23.604], [6.947, 8.844, 23.181], [10.332, 10.272, 14.946], [1.695, 1.843, 23.18], [2.401, 6.839, 16.452], [0.443, 5.346, 21.593], [9.662, 0.816, 19.586], [0.964, 8.528, 19.48], [4.541, 6.878, 19.86], [3.166, 1.847, 21.791], [8.417, 8.845, 21.791], [8.414, 5.346, 21.79], [8.538, 7.277, 17.712], [0.414, 2.127, 17.629], [3.732, 1.779, 18.213], [7.483, 6.853, 16.013], [8.094, 3.597, 23.607], [5.693, 1.837, 21.598], [3.051, 6.32, 18.23], [0.442, 1.837, 21.596], [0.133, 3.847, 16.505], [4.572, 0.024, 19.966], [6.946, 1.844, 23.182], [3.319, 10.355, 17.912], [0.088, 0.019, 16.837], [0.216, 5.38, 19.402], [0.847, 1.813, 19.556], [8.444, 2.319, 18.445], [4.28, 3.597, 22.084], [5.245, 1.94, 19.452], [2.843, 7.095, 23.605], [5.694, 8.843, 21.597], [10.346, 8.736, 17.787], [9.531, 0.096, 22.078], [6.946, 5.345, 23.182], [3.166, 8.846, 21.79], [0.402, 3.597, 23.549], [4.281, 7.097, 22.081], [5.653, 0.097, 23.553], [0.402, 0.096, 23.552], [1.703, 4.62, 18.272], [6.819, 10.413, 16.734], [7.172, 6.605, 19.003], [9.531, 7.096, 22.078], [1.962, 3.198, 13.48], [2.054, 0.04, 16.421], [1.857, 6.772, 13.7], [1.595, 4.665, 15.246], [5.845, 8.651, 19.335], [8.846, 1.159, 14.401], [8.704, 0.929, 16.779], [7.353, 7.914, 13.892], [5.984, 1.495, 15.73], [2.101, 7.952, 11.246], [5.882, 5.263, 15.653], [3.291, 7.61, 12.699], [0.411, 6.626, 11.858], [6.116, 3.48, 14.136], [1.666, 0.03, 19.329], [1.718, 0.118, 14.487], [8.67, 3.586, 16.973], [4.043, 5.738, 14.778]]}, "structure_after_r2SCAN": {"cell_angstrom": [10.5, 10.5, 29.0], "elements": "O O O O Si O O Si O O O Si O O Si O O Si O O O O O O O O O O Si O Si O Si O O Si O Si O O O O Si O Si O O Si O O Si Si Si O O Si O O O O O Si Si O Si Si O Si Si Si O O O O O O O O O O O Hf Hf O Hf Hf O O O O O O O O O O O O O Hf O Hf O Hf O O O Hf O O O O Hf O O O O O Hf O Hf O Hf Hf Hf Hf Hf Hf Hf Hf O O O Hf Hf O O Hf O O O Hf O Hf Gd O O O Gd Gd O Gd O O Gd Li Gd O O Li O O", "tags": "101111010100111100110011010010011000100010010101010101110000000101001001112111112221212111222121222222121211122211112212112111112122122222221112111111111111111111", "positions_angstrom": [[1.466, 1.044, 12.835], [8.316, 8.392, 5.571], [3.635, 2.269, 14.388], [10.25, 10.033, 11.425], [0.407, 0.987, 11.662], [8.08, 3.866, 12.49], [6.318, 6.711, 5.392], [5.179, 2.045, 14.298], [1.421, 1.264, 5.646], [6.003, 0.315, 10.629], [6.534, 1.057, 6.071], [5.37, 5.598, 6.084], [1.382, 9.631, 9.305], [4.187, 4.981, 9.656], [8.849, 9.262, 11.509], [9.638, 1.966, 12.062], [9.181, 1.003, 5.713], [1.27, 0.757, 8.943], [7.802, 10.215, 12.354], [5.794, 1.099, 13.112], [0.269, 9.429, 5.847], [5.67, 9.144, 5.879], [6.47, 5.812, 13.336], [3.312, 7.565, 9.022], [2.613, 5.385, 7.687], [5.722, 3.911, 11.384], [7.86, 4.992, 8.249], [8.038, 2.604, 7.429], [4.282, 3.648, 10.615], [3.978, 0.631, 5.847], [2.709, 4.539, 6.303], [9.47, 6.124, 10.203], [2.622, 8.763, 9.923], [3.137, 3.019, 6.6], [5.168, 0.045, 8.145], [8.206, 8.943, 8.471], [1.025, 1.595, 10.273], [0.126, 0.5, 6.23], [1.202, 4.577, 5.711], [2.591, 0.856, 8.017], [0.182, 4.418, 12.202], [9.595, 8.329, 7.893], [6.825, 8.054, 6.154], [3.1, 3.643, 11.679], [2.78, 1.459, 6.516], [4.399, 2.188, 9.799], [8.992, 4.563, 5.909], [6.542, 4.343, 12.679], [10.44, 6.802, 5.919], [5.557, 8.909, 12.637], [10.389, 5.257, 6.392], [2.273, 6.054, 14.945], [3.793, 6.082, 8.528], [9.046, 7.941, 12.43], [9.253, 3.585, 10.027], [6.126, 10.324, 12.152], [3.939, 5.173, 5.415], [8.042, 10.459, 7.906], [7.034, 8.044, 7.783], [0.086, 0.824, 7.842], [4.993, 6.322, 7.485], [9.786, 8.22, 6.277], [7.77, 4.099, 6.899], [8.209, 8.942, 10.077], [9.235, 4.966, 9.118], [4.742, 0.578, 9.628], [6.305, 4.276, 6.241], [5.329, 0.082, 6.522], [9.438, 3.564, 11.633], [7.97, 1.132, 6.794], [10.423, 5.112, 8.026], [3.676, 9.992, 10.227], [4.501, 5.418, 17.545], [9.482, 3.54, 19.649], [5.242, 7.142, 23.328], [9.361, 7.223, 19.67], [4.04, 3.741, 19.832], [6.519, 3.502, 18.984], [2.451, 8.473, 18.36], [4.733, 9.593, 17.162], [8.005, 1.891, 21.566], [1.285, 8.888, 22.954], [3.871, 0.139, 21.855], [6.482, 1.069, 18.412], [9.119, 3.641, 21.855], [5.481, 5.204, 19.288], [5.283, 5.385, 21.372], [10.113, 2.724, 14.801], [1.332, 6.744, 19.587], [7.286, 9.036, 17.917], [7.684, 7.137, 23.381], [2.433, 0.138, 23.379], [2.756, 5.389, 21.567], [7.23, 9.735, 14.954], [-0.008, 7.14, 23.326], [9.63, 5.782, 17.379], [5.242, 3.638, 23.33], [0.035, 8.887, 21.37], [2.433, 3.638, 23.382], [1.284, 5.388, 22.954], [7.684, 0.138, 23.379], [6.537, 8.887, 22.956], [9.959, 10.322, 14.748], [1.285, 1.886, 22.955], [2.183, 6.862, 16.347], [0.033, 5.389, 21.368], [9.277, 0.821, 19.439], [0.621, 8.59, 19.27], [4.155, 6.889, 19.692], [2.756, 1.89, 21.566], [8.007, 8.888, 21.566], [8.004, 5.39, 21.564], [8.242, 7.314, 17.611], [0.05, 2.146, 17.462], [3.475, 1.799, 17.901], [7.242, 6.861, 15.912], [7.684, 3.64, 23.382], [5.283, 1.88, 21.373], [2.714, 6.328, 18.128], [0.032, 1.88, 21.37], [-0.169, 3.876, 16.335], [4.148, 0.093, 19.755], [6.536, 1.887, 22.957], [2.977, 10.39, 17.722], [-0.247, 0.054, 16.612], [-0.138, 5.407, 19.21], [0.441, 1.829, 19.373], [8.088, 2.342, 18.242], [3.87, 3.64, 21.859], [4.891, 1.981, 19.216], [2.433, 7.138, 23.38], [5.284, 8.886, 21.372], [10.013, 8.776, 17.586], [9.121, 0.139, 21.853], [6.536, 5.388, 22.957], [2.756, 8.888, 21.565], [-0.007, 3.64, 23.324], [3.871, 7.14, 21.856], [5.243, 0.14, 23.328], [-0.008, 0.139, 23.326], [1.357, 4.611, 18.167], [6.528, 10.418, 16.611], [6.817, 6.611, 18.831], [9.121, 7.139, 21.853], [1.893, 3.182, 13.418], [1.713, 0.025, 16.236], [1.697, 6.824, 13.656], [1.379, 4.676, 15.178], [5.464, 8.681, 19.126], [8.44, 1.304, 14.254], [8.392, 0.939, 16.671], [7.215, 7.901, 13.788], [5.927, 1.609, 15.654], [2.119, 7.978, 11.238], [5.698, 5.22, 15.572], [3.25, 7.594, 12.699], [0.373, 6.668, 11.79], [6.012, 3.478, 14.011], [1.306, 0.083, 19.109], [1.365, -0.075, 14.32], [8.345, 3.62, 16.784], [3.84, 5.709, 14.658]]}, "run_times": ["melt and quench of 2 cells with the learned potential PET-MAD, 64 runs (162 atoms): 2,185 to 7,418 s each on 4 vCPUs (AMD EPYC, Intel Xeon).", "r²SCAN relaxation in VASP, 126 runs (162 atoms): 1,263 to 5,955 s each on 16 vCPUs (AMD EPYC, Intel Xeon).", "HSE06 single point in VASP, 4 runs (162 atoms): 1,555 to 2,656 s each on 16 vCPUs (AMD EPYC)."]}